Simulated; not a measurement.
{"subject": "A step of wet etching: the Si–H bond of SiH(SiH₃)₂–H, attacked in water by F⁻, with no further water molecules", "context": "The cluster is a free molecule that stands for one site of silicon, with no lattice to hold it. The etchant is met in ammonium fluoride and buffered HF. Clusters and etchants are crossed systematically, so this needn't be a workable etch, and one step's rate isn't a film's etch rate.", "cluster_smiles": "[SiH3][SiH:1]([SiH3])[H:2]", "etchant_smiles": "[F-:3]", "numbered_atoms": "1 is the centre, 2 leaves it, and 3 or an atom like it attacks. Protons on N, O, S and halogens are free to move, so the names are of the starting forms.", "total_charge": -1, "method": {"search": "A learned potential (OrbMol-v2), with a correction for the solvent that we fitted to DFT, searched at random for the complexes, intermediates and saddles, with protons passing directly or by way of the other molecules. It kept only paths on which the named etchant breaks the named bond, though a water may bind the centre too, and which leave the cluster's other bonds whole. So an attack by another of the molecules, on another bond or on a capping group may be faster. Most of that search ran on a quicker network that we taught to copy the potential, which then refined the lowest. All structures are closed shells, so no path by way of radicals, or of the solid's own electrons and holes, was searched.", "structures_and_vibrations": "B3LYP-D4 in PySCF, in a C-PCM continuum of water with SMD's radii (but at least 2 Å for metals), then converged the lowest candidates, followed each saddle downhill to both its ends by relaxations in short steps, and gave the vibrations, by differences of its forces. Its basis is def2-SVP on H to F, and def2-TZVP on heavier atoms without the main groups' f functions, with diffuse functions on N, chalcogens and halogens. Every structure, vibration and energy here is from DFT or beyond. ", "energies": "Final energies are single points by PySCF, in the def2-TZVPD basis with density fitting, in SMD's continuum of water at 25 °C, with SMD18's radii for Br and I and at least 2 Å for each metal. Elements past Kr have def2's scalar-relativistic core potentials, and there is no other relativity, no spin–orbit coupling and no counterpoise correction. The second continuum is C-PCM, with 1.2 times the van der Waals radii (1.32 Å for H, and at least 2.4 Å for metals) and no surface tensions. The values in a vacuum are on the same structures. There most ions with two or more negative charges don't bind their last electrons, which only the basis holds in. CCSD(T) is a composite estimate of its basis limit in a vacuum, with ωB97M-V's solvation energy added: Hartree–Fock in quadruple zeta, MP2's correlation extrapolated from triple and quadruple zeta (both by PySCF), and Psi4's DLPNO-CCSD(T) less its local MP2 in triple zeta, with its normal cut-offs, but for a tight one on pairs and looser ones on triples. The bases are jun-cc-pV(n+d)Z for H, B to F and Al to Cl, cc-pwCVnZ for the d block, and aug-cc-pwCVnZ less its highest diffuse shell for the heavier p block, with core potentials from Cu on. The d block's outer cores and the heavier p block's d shells are correlated, and other cores are frozen. On 14 small reactions of ours, the local approximation was 0.014 eV (0.6% of their mean size) from canonical CCSD(T) on average, and at most 0.04 eV (3%), and bound every complex a little too weakly.", "charges_and_bond_orders": "Charges, Wiberg's bond orders (both in intrinsic atomic orbitals) and frontier levels are ωB97M-V's in SMD. Atoms are numbered by their lines in that point's own structure, and angles are in degrees.", "free_energies": "A free energy adds to each method's energy the zero-point and thermal terms of a rigid rotor and harmonic oscillator, with Grimme's free-rotor entropy for soft modes, at 1 mol/L. Each state is the lowest arrangement that was found for it, with no symmetry number or entropy of conformers, so values are for one bond. Changes of conformer and of hydrogen bonds, the moves of protons away from an intermediate's centre or within the reactants' and products' complexes, and a metal's uptake of water are all taken to be fast.", "barriers_and_rates": "The barrier is the largest rise in free energy along the path, from the separate reactants, their complex, or any intermediate that is reached before that rise's top. B3LYP-D4, with estimated thermal terms, judges which minima off the path are so reached. But where such a minimum seemed deep enough to raise the barrier, and its way in lay within about 30 kJ/mol of that top, ωB97M-V at 25 °C settles it for all methods. Every method's barrier is along the path that is lowest by ωB97M-V, which needn't be its own lowest. Rates are Eyring's, with no tunnelling or recrossing. The continuum is that of pure water at 25 °C at every temperature, which is a rough stand-in for a hot or concentrated bath, and its own entropy is counted in the energy. Bringing molecules together costs a gas's entropy here, so a barrier from the separate reactants probably grows too fast with temperature, by roughly 15 kJ/mol in 100 K, and these rates give no reliable activation energy."}, "known_errors": "These calculations missed their check against measurements, in every method. On 31 measured rates of molecules in water, ωB97M-V's barriers are 13 kJ/mol (17%) off on average, which is over a hundredfold in rate. It orders 49 of 53 clearly different pairs of molecules' rates rightly, but its differences are about as far off as the measured ones are large. Against 19 etch rates of Si, Ge and their compounds, each taken as one site's barrier, it's 27 kJ/mol (30%) off, and orders only 16 of 21 clear pairs rightly, so it doesn't predict selectivities. Its 22 activation energies are 30 kJ/mol (51%) too low on average. No molecule tested an oxidation, fluoride's attack on Si, or any bond of Si or Ge but Si–O, and nothing tested HfO₂, ZrO₂, a low-k film or any III–V compound but AlN. For Si–Si and Si–H bonds, ωB97M-V's barriers are 4 kJ/mol (5%) off on average against five etch rates of silicon, in baths with no oxidant. The continuum alone hydrates a small ion too weakly, so with few waters the separate reactants lie too high, by tens of kJ/mol where there are none, and the levels above them are too low. The barrier can still be much higher, with so little water to carry a proton or hydrate the group that leaves. In our own tests, three new searches in place of the one, with an earlier and less thorough way of following them up, moved 102 barriers by 4 kJ/mol (6%) on average, 13 of them by over 10, and by at most 26. Converging and vibrating the structures again in a triple-zeta basis on every atom moved 21 smaller cases' barriers by 1.2 kJ/mol (1.4%) on average, and by at most 4. The forces leave out the grid's response. Adding it, on a finer grid, moved 34 structures' free energies by 0.3 kJ/mol on average (0.4% of a typical barrier), and by at most 3.", "separate_reactants": {"about": "The zero of every level is the cluster alone at 1 mol/L, and the etchant together with its waters at 1 mol/L, each in the continuum.", "cluster": {"centre": "Si2", "centre's_charge": 0.2, "centre's_neighbours": [{"atoms": "Si2–H7", "group": "H, which leaves", "length_ang": 1.489, "bond_order": 0.96, "charge": -0.11}, {"atoms": "Si2–Si1", "group": "SiH₃", "length_ang": 2.347, "bond_order": 1.01, "charge": 0.4, "angle_from_the_leaving_atom": 110}, {"atoms": "Si2–Si3", "group": "SiH₃", "length_ang": 2.348, "bond_order": 1.01, "charge": 0.4, "angle_from_the_leaving_atom": 110}, {"atoms": "Si2–H8", "group": "H", "length_ang": 1.489, "bond_order": 0.96, "charge": -0.11, "angle_from_the_leaving_atom": 108}], "highest_filled_eV": -9.796, "lowest_empty_eV": 1.121}, "etchant_with_its_waters": {"molecules": "F⁻", "highest_filled_eV": -10.196}}, "mechanism": "associative: the centre takes a new group, and the bond breaks afterwards", "lowest_path_found": [{"point": "held point 1", "what": "No lower saddle was found for this part, in which Si2–F5 forms. In its place this is the structure relaxed with Si2–F5 held apart, from which DFT falls to the bonded side when it's let go.", "force_left_on_that_bond_eV_per_ang": 0.04, "free_energy_at_25_C_kJ_per_mol": {"ωB97M-V": 0.4, "PBE0-D3(BJ)": 7.6, "r²SCAN-D4": -2.4, "LC-ωPBE-D3(BJ)": 10.1, "CCSD(T)": 6.9, "ωB97M-V in C-PCM": 0.2}, "energy_without_thermal_terms_by_ωB97M-V_kJ_per_mol": -28.7, "centre": "Si2", "centre's_charge": 0.27, "centre's_neighbours": [{"atoms": "Si2–H4", "group": "H, which leaves", "length_ang": 1.513, "bond_order": 0.89, "charge": -0.2}, {"atoms": "Si2–Si1", "group": "SiH₃", "length_ang": 2.331, "bond_order": 1.0, "charge": 0.41, "angle_from_the_leaving_atom": 107}, {"atoms": "Si2–Si3", "group": "SiH₃", "length_ang": 2.329, "bond_order": 1.0, "charge": 0.41, "angle_from_the_leaving_atom": 107}, {"atoms": "Si2–F5", "group": "F", "length_ang": 2.429, "bond_order": 0.09, "charge": -0.84, "hydrogen_bonds_accepted": 0, "angle_from_the_leaving_atom": 176}, {"atoms": "Si2–H9", "group": "H", "length_ang": 1.487, "bond_order": 0.95, "charge": -0.13, "angle_from_the_leaving_atom": 102}]}, {"point": "intermediate 1", "what": "an adduct", "molecules": "Si₃H₈F⁻", "free_energy_at_25_C_kJ_per_mol": {"ωB97M-V": -26.7, "PBE0-D3(BJ)": -24.7, "r²SCAN-D4": -31.9, "LC-ωPBE-D3(BJ)": -11.9, "CCSD(T)": -22.1, "ωB97M-V in C-PCM": -28.7}, "energy_without_thermal_terms_by_ωB97M-V_kJ_per_mol": -51.3, "centre": "Si2", "centre's_charge": 0.59, "centre's_neighbours": [{"atoms": "Si2–H4", "group": "H, which leaves", "length_ang": 1.497, "bond_order": 0.89, "charge": -0.19}, {"atoms": "Si2–Si1", "group": "SiH₃", "length_ang": 2.508, "bond_order": 0.78, "charge": 0.14, "angle_from_the_leaving_atom": 88}, {"atoms": "Si2–Si3", "group": "SiH₃", "length_ang": 2.345, "bond_order": 0.96, "charge": 0.31, "angle_from_the_leaving_atom": 120}, {"atoms": "Si2–F5", "group": "F", "length_ang": 1.795, "bond_order": 0.34, "charge": -0.72, "hydrogen_bonds_accepted": 0, "angle_from_the_leaving_atom": 90}, {"atoms": "Si2–H9", "group": "H", "length_ang": 1.497, "bond_order": 0.89, "charge": -0.19, "angle_from_the_leaving_atom": 120}]}, {"point": "held point 2", "what": "No lower saddle was found for this part, in which Si2–H4 breaks. In its place this is the structure relaxed with Si2–H4 held apart, from which DFT falls to the bonded side when it's let go.", "force_left_on_that_bond_eV_per_ang": 0.14, "free_energy_at_25_C_kJ_per_mol": {"ωB97M-V": 61.1, "PBE0-D3(BJ)": 70.0, "r²SCAN-D4": 58.6, "LC-ωPBE-D3(BJ)": 74.2, "CCSD(T)": 61.5, "ωB97M-V in C-PCM": 57.9}, "energy_without_thermal_terms_by_ωB97M-V_kJ_per_mol": 46.4, "note": "By ωB97M-V, with the thermal terms, it lies under a neighbouring minimum, and so is no barrier from that side.", "centre": "Si2", "centre's_charge": 0.72, "centre's_neighbours": [{"atoms": "Si2–H4", "group": "H, which leaves", "length_ang": 3.815, "bond_order": 0, "charge": -0.92}, {"atoms": "Si2–Si1", "group": "SiH₃", "length_ang": 2.358, "bond_order": 0.97, "charge": 0.36, "angle_from_the_leaving_atom": 68}, {"atoms": "Si2–Si3", "group": "SiH₃", "length_ang": 2.359, "bond_order": 0.97, "charge": 0.36, "angle_from_the_leaving_atom": 67}, {"atoms": "Si2–F5", "group": "F", "length_ang": 1.652, "bond_order": 0.58, "charge": -0.6, "hydrogen_bonds_accepted": 0, "angle_from_the_leaving_atom": 166}, {"atoms": "Si2–H9", "group": "H", "length_ang": 1.486, "bond_order": 0.93, "charge": -0.14, "angle_from_the_leaving_atom": 89}]}, {"point": "the products' complex", "molecules": "Si₃H₇F + H⁻", "free_energy_at_25_C_kJ_per_mol": {"ωB97M-V": 62.2, "PBE0-D3(BJ)": 71.3, "r²SCAN-D4": 59.9, "LC-ωPBE-D3(BJ)": 75.8, "CCSD(T)": 63.9, "ωB97M-V in C-PCM": 60.3}, "energy_without_thermal_terms_by_ωB97M-V_kJ_per_mol": 46.2, "centre": "Si2", "centre's_charge": 0.72, "centre's_neighbours": [{"atoms": "Si2–H4", "group": "H, which leaves", "length_ang": 3.456, "bond_order": 0.04, "charge": -0.9}, {"atoms": "Si2–Si1", "group": "SiH₃", "length_ang": 2.358, "bond_order": 0.97, "charge": 0.36}, {"atoms": "Si2–Si3", "group": "SiH₃", "length_ang": 2.358, "bond_order": 0.97, "charge": 0.36}, {"atoms": "Si2–F5", "group": "F", "length_ang": 1.648, "bond_order": 0.59, "charge": -0.6, "hydrogen_bonds_accepted": 0}, {"atoms": "Si2–H9", "group": "H", "length_ang": 1.489, "bond_order": 0.9, "charge": -0.16}]}], "barrier": {"at_25_C_kJ_per_mol": {"ωB97M-V": 88.9, "PBE0-D3(BJ)": 96.0, "r²SCAN-D4": 91.7, "LC-ωPBE-D3(BJ)": 87.7, "CCSD(T)": 86.0, "ωB97M-V in C-PCM": 89.0}, "range_over_the_methods_kJ_per_mol": 10.0, "that_range_as_percent_of_ωB97M-V's_barrier": 11, "by_ωB97M-V_it_runs": "from intermediate 1 to the products' complex", "its_parts_by_ωB97M-V_kJ_per_mol": {"energy_in_a_vacuum": 205.6, "the_continuum": -108.2, "zero_point_energy": -8.3, "thermal_enthalpy": 0.8, "minus_T_times_entropy": -1.0}, "the_same_rise_by_the_structures'_B3LYP-D4_kJ_per_mol": 94.6}, "rates": [{"celsius": 25, "barrier_by_ωB97M-V_kJ_per_mol": 88.9, "log10_of_the_rate_per_second_with_1_mol_per_L_of_etchant": {"ωB97M-V": -2.8, "PBE0-D3(BJ)": -4.0, "r²SCAN-D4": -3.3, "LC-ωPBE-D3(BJ)": -2.6, "CCSD(T)": -2.3, "ωB97M-V in C-PCM": -2.8}, "log10_of_the_dilute_rate_constant_from_the_separate_reactants_by_ωB97M-V_L_per_mol_s": 1.9}, {"celsius": 80, "barrier_by_ωB97M-V_kJ_per_mol": 88.7, "log10_of_the_rate_per_second_with_1_mol_per_L_of_etchant": {"ωB97M-V": -0.2, "PBE0-D3(BJ)": -1.3, "r²SCAN-D4": -0.7, "LC-ωPBE-D3(BJ)": -0.1, "CCSD(T)": 0.2, "ωB97M-V in C-PCM": -0.3}}], "no_reactants'_complex": "By ωB97M-V at 25 °C, the lowest that was found lies above both the separate reactants and a saddle or held point that leads on from it, so it's left out, and the path starts from the separate reactants.", "net_reaction": {"about": "That bond's reaction with the neutral reagent, between separate molecules in the continuum with no explicit water, each at 1 mol/L but for water, which is pure. Against eight measured equilibria, ωB97M-V's net reactions are 28 kJ/mol (109%) too favourable for the four in which HF replaces a borate's OH, and 6 (47%) off on average for the rest. Against the NBS tables (Wagman et al., J. Phys. Chem. Ref. Data 11, Suppl. 2, 1982), ωB97M-V in SMD hydrates a lone HF 14 kJ/mol (43%) too weakly, and a water 4 kJ/mol (16%) too strongly, which by itself makes the side with HF too high.", "smiles": "F + [SiH3][SiH2][SiH3] >> F[SiH]([SiH3])[SiH3] + [H][H]", "free_energy_at_25_C_kJ_per_mol": {"ωB97M-V": -73.3, "PBE0-D3(BJ)": -63.7, "r²SCAN-D4": -78.0, "LC-ωPBE-D3(BJ)": -67.9, "CCSD(T)": -70.8, "ωB97M-V in C-PCM": -77.9}, "energy_without_thermal_terms_by_ωB97M-V_kJ_per_mol": -69.1}, "other_saddles_or_held_points": {"about": "These are the structures' own B3LYP-D4 energies, with no thermal terms, above the separate reactants. None is on the paths above.", "list": [{"between": ["intermediate 1", "a side reaction's product"], "is_a_saddle": true, "energy_kJ_per_mol": -14.2, "changing_bonds_ang": ["Si–F 2.47", "Si–F 2.59"]}, {"between": ["the reactants' complex", "a side reaction's product"], "is_a_saddle": true, "energy_kJ_per_mol": -1.6, "changing_bonds_ang": ["Si–F 3.45"]}]}, "starts_in_the_search": 17921, "doubts": ["Some of these results are doubtful; see the notes after them."], "series": ["Si–H, with H or SiH₃ on the centre, in which what changes is the number of SiH₃ groups on the centre", "MH–H with two M′H₃ groups, in which what changes is the elements M and M′", "SiH(SiH₃)₂–H with each etchant"], "structures_ang": {"the separate cluster": ["Si 0.111 -1.782 0.814", "Si -0.860 0.305 0.353", "Si 0.521 1.559 -1.073", "H 0.327 -2.533 -0.451", "H 1.427 -1.596 1.481", "H -0.759 -2.597 1.703", "H -2.189 0.105 -0.289", "H -1.071 1.049 1.626", "H -0.070 2.893 -1.359", "H 0.709 0.839 -2.360", "H 1.854 1.757 -0.445"], "held point 1": ["Si 1.289 -1.499 -0.061", "Si -0.816 -0.520 0.140", "Si -0.742 1.801 0.322", "H -1.430 -1.052 1.417", "F 0.274 0.405 -1.823", "H 1.453 -2.241 -1.340", "H 1.564 -2.499 1.021", "H 2.379 -0.492 0.045", "H -1.782 -0.996 -0.886", "H 0.656 2.310 0.359", "H -1.470 2.485 -0.780", "H -1.376 2.299 1.585"], "intermediate 1": ["Si 0.409 0.182 -1.742", "Si -0.725 0.846 0.394", "Si 0.266 -1.000 1.446", "H -2.037 0.697 -0.308", "F -1.578 1.394 1.876", "H 0.056 -1.160 -2.333", "H 0.090 1.125 -2.876", "H 1.917 0.160 -1.759", "H 0.007 2.150 0.328", "H -0.140 -2.260 0.754", "H -0.019 -1.212 2.899", "H 1.752 -0.923 1.320"], "held point 2": ["Si 1.719 -0.042 1.060", "Si 0.070 1.018 -0.252", "Si -1.480 -0.413 -1.307", "H -1.413 -1.569 2.129", "F 0.872 1.811 -1.459", "H 1.456 0.146 2.508", "H 1.796 -1.492 0.751", "H 3.033 0.579 0.733", "H -0.621 2.087 0.515", "H -2.809 -0.343 -0.651", "H -1.628 0.033 -2.721", "H -0.996 -1.816 -1.307"], "the products' complex": ["Si 1.668 1.148 0.017", "Si 0.224 -0.503 -0.850", "Si -1.968 -0.448 0.018", "H 0.408 -1.018 2.563", "F 0.881 -1.987 -0.563", "H 0.990 1.942 1.071", "H 2.889 0.515 0.579", "H 2.080 2.074 -1.074", "H 0.186 -0.419 -2.336", "H -2.926 -0.112 -1.073", "H -2.338 -1.776 0.570", "H -2.092 0.584 1.077"]}, "notes_on_the_results": {"doubts": ["The highest point of the climb is the products' complex, and no saddle, so the barrier is only a rough one."]}, "run_times": ["search by a learned potential (OrbMol-v2) plus a model of solvation, 3 runs (11 to 12 atoms): 21 to 1,195 s each on 16 vCPUs (AMD EPYC, Intel Xeon).", "convergence of saddles, with the descents to their ends, by B3LYP-D4 in C-PCM water, in PySCF, 5 runs (12 atoms): 99 to 771 s each on 4 vCPUs (AMD EPYC, Intel Xeon).", "relaxation of the lowest candidates by B3LYP-D4 in C-PCM water, in PySCF, 8 runs (1 to 12 atoms): 10 to 154 s each on 4 vCPUs (AMD EPYC).", "vibrations by B3LYP-D4 in C-PCM water, in PySCF, 9 runs (2 to 12 atoms): 4 to 209 s each on 4 vCPUs (AMD EPYC).", "search by a learned potential (OrbMol-v2) plus a model of solvation, 2 runs (2 atoms): 11 to 13 s each on 4 vCPUs (AMD EPYC).", "def2-TZVPD single points in PySCF, in four functionals in SMD water, and in ωB97M-V also in C-PCM and a vacuum, 10 runs (1 to 12 atoms): 5 to 151 s each on 4 vCPUs (AMD EPYC)."]}